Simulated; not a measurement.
{"formula": "ZnSb", "space_group": "Pbca", "property": "surface energy and band edges", "of": {"face": "(0 0 1)", "termination": "Zn, with Sb at 0.15 Å beneath it as cut"}, "method": {"name": "r²SCAN on a slab, with HSE06 for the band edges that are marked so", "program": "dft", "known_error": "In our tests on ten faces, ionisation energies were on average 0.4 eV off in HSE06 and 0.8 in r²SCAN, and up to 1.1 and 1.7 too low (MgO), and seven faces' affinities 0.3 and 0.4 eV off on average, and up to 0.9 and 1.2; the surface energy is untested."}, "notes": ["The cut breaks 8.3 Zn–Sb (2.68 Å) bonds per nm², for the two new faces together.", "The slab is bare and stoichiometric. A learned potential (PET-OMat) chose its cut and starting positions, from which r²SCAN relaxed it, with its middle held. A reconstruction may have been missed.", "The values leave out spin–orbit coupling."], "caution": "The crystal's structure or ground state is in some doubt; see the notes after the results.", "structure": {"cell": {"a": 6.218, "b": 7.732, "c": 8.136}, "sites": [["Zn", "8c", 0.0366, 0.1041, 0.1267], ["Sb", "8c", 0.1416, 0.5832, 0.8913]], "relaxed_in": "r²SCAN", "starting_structure": "a measured one from the Crystallography Open Database", "slab": {"atoms": 48, "thickness_A": 24.4, "surface_cell": {"a": 6.22, "b": 7.73, "gamma": 90.0}}}, "values": {"surface_energy_J_per_m2": 0.37, "ionisation_energy_eV": 4.4, "electron_affinity_eV": 4.05, "ionisation_energy_hse06_eV": 4.53, "electron_affinity_hse06_eV": 3.91, "gap_at_face_eV": 0.36, "tensile_surface_stress_averaged_over_directions_N_per_m": -0.7, "outer_atoms_move_out_from_slab_middle_A": {"Zn": -0.88}}, "ground_state": {"method": "r²SCAN", "program": "dft", "energy_above_hull_meV_per_atom": 1, "magnetic_order": "none"}, "notes_on_the_results": {"notes": ["The remaining notes are on the crystal's structure and ground state.", "In r²SCAN, a gap as narrow as this crystal's is often half the real one, or less."]}, "run_times": {"this_property": ["The learned potential PET-OMat, first guess at the structure, which DFT may not use (16 atoms): 9 s on 4 vCPUs (AMD EPYC).", "The learned potential PET-OMat, screening and relaxations of candidate slabs, 4 runs: from 49 s (at most 128 atoms, 1 face) to 8.2 min (at most 128 atoms, 13 faces) on 16 vCPUs, summing to 13 min.", "r²SCAN relaxation in a fixed cell, 2 runs (32 atoms, 12 k-points, cell with vacuum): 3.0 min (5 steps) and 5.1 min (9 steps) on 4 vCPUs (Intel Xeon).", "r²SCAN single point, 5 runs: from 16 s (16 atoms, 100 k-points) to 65 s (32 atoms, 20 k-points, cell with vacuum) on 4 vCPUs, summing to 3.0 min.", "r²SCAN relaxation in a fixed cell, 4 runs (cell with vacuum): from 30 s (48 atoms, 12 k-points, 2 steps) to 71 s (48 atoms, 12 k-points, 7 steps) on 16 vCPUs (AMD EPYC), summing to 2.9 min.", "r²SCAN single point, 4 runs (cell with vacuum): from 23 s (32 atoms, 16 k-points) to 57 s (48 atoms, 20 k-points) on 16 vCPUs (AMD EPYC), summing to 2.6 min.", "r²SCAN single point, 3 runs (32 atoms, cell with vacuum): from 29 s to 38 s (both of those: 6 k-points) on 4 vCPUs (AMD EPYC), summing to 98 s.", "r²SCAN single point with band energies, 3 runs (48 atoms, bands at 16 k-points, cell with vacuum): from 59 s (16 k-points) to 78 s (20 k-points) on 16 vCPUs (AMD EPYC), summing to 3.6 min.", "r²SCAN single point with band energies (16 atoms, 54 k-points, bands at 1 k-point): 16 s on 4 vCPUs (AMD EPYC).", "HSE06 single point with band energies (16 atoms, 54 k-points, bands at 8 k-points): 79 s on 16 vCPUs (Intel Xeon).", "HSE06 single point, 3 runs (32 atoms, cell with vacuum): from 75 s (6 k-points) to 1.7 min (9 k-points) on 16 vCPUs (AMD EPYC), summing to 4.5 min.", "Together these used 8.4 vCPU-hours.", "These runs were for 3 cuts of its faces together."]}}